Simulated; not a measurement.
{"formula": "NaAsSe2", "space_group": "Pbca", "property": "relaxed structure and ground state", "method": {"name": "optB88-vdW", "program": "VASP 6.6.1", "in_general": "The crystal is relaxed with density functional theory in VASP, a plane-wave PAW code, using optB88-vdW, a nonlocal van der Waals functional, with spin. DFT starts from a learned potential's guess (PET-MAD or PET-OMat) where that lies near the starting structure, and from the starting structure too where the guess goes far. A few collinear magnetic orders are tried wherever a moment survives, and the relaxation keeps the starting symmetry unless such an order lowers it. All this is at 0 K, for perfectly ordered crystals, without zero-point energy, spin–orbit coupling or a Hubbard U. VASP gives the energies, forces and stresses, and our own optimiser moves the atoms and the cell, with the stress corrected for the finite cutoff."}, "structure": {"cell": {"a": 5.86, "b": 24.225, "c": 11.87}, "sites": [["Na", "8c", 0.2331, 0.2527, 0.1243], ["Na", "8c", 0.2398, 0.497, 0.6248], ["As", "8c", 0.2114, 0.6073, 0.8549], ["As", "8c", 0.2588, 0.1433, 0.3551], ["Se", "8c", 0.1866, 0.1269, 0.1483], ["Se", "8c", 0.2329, 0.24, 0.3741], ["Se", "8c", 0.2168, 0.1232, 0.6479], ["Se", "8c", 0.2399, 0.5108, 0.8745]], "relaxed_in": "optB88-vdW", "starting_structure": "a measured one from the Crystallography Open Database", "before_relaxation": {"space_group": "Pbca", "cell": {"a": 5.83, "b": 24.27, "c": 11.82}, "sites": [["Na", "8c", 0.199, 0.2481, 0.1247], ["Na", "8c", 0.2401, 0.5007, 0.6266], ["As", "8c", 0.2122, 0.6122, 0.8565], ["As", "8c", 0.2252, 0.1385, 0.3559], ["Se", "8c", 0.1426, 0.1219, 0.1553], ["Se", "8c", 0.2031, 0.2331, 0.3734], ["Se", "8c", 0.2068, 0.1284, 0.6553], ["Se", "8c", 0.2405, 0.5182, 0.8761]]}}, "values": {"volume_Å3_per_atom": 26.33, "density_g_per_cm3": 4.03, "formation_energy_eV_per_atom": -0.577, "band_gap_eV": 0.98, "least_direct_gap_eV": 1.02, "magnetic_order": "none"}, "measured": ["Measured at an unlisted temperature: a = 5.830 Å, b = 24.270 Å and c = 11.820 Å (Eisenmann and Schäfer, Zeitschrift für anorganische und allgemeine Chemie 456, 87, 1979; COD 1527333). The relaxed volume is 0.8% larger. In the measured cell, the relaxed fractional coordinates put every atom within 0.30 Å of its measured place."], "notes_on_the_results": {"notes": ["Relaxed NaAsSe₂: space group Pbca, 64 atoms in the primitive cell, 26.33 Å³ per atom, 4.03 g/cm³", "Neighbours: Na1 and Na2 have 6 Se at 2.95 to 3.08 Å [NaSe₆ octahedron, angles 78 to 102°]. As1 and As2 have 3 Se at 2.36 to 2.54 Å [AsSe₃ trigonal pyramid]. Se1 and Se3 have 2 As at 2.52 to 2.54 Å (99° apart) and 2 Na at 3.02 to 3.08 Å. Se2 and Se4 have 1 As at 2.36 Å and 4 Na at 2.95 to 2.98 Å.", "Formation energy: −0.577 eV per atom, from bcc Na (space group Im-3m), grey As (space group R-3m) and trigonal Se (space group P3_121).", "Magnetism: no moments survive from a start with parallel spins.", "Band gap (optB88-vdW): 0.98 eV, indirect, from a point near k = (0.33, 0, 0) to Γ. The least direct gap is 1.02 eV, at Γ. Here k is in the reciprocal axes of the conventional cell."]}, "run_times": {"this_calculation": ["The learned potential PET-MAD, first guess at the structure, which DFT may not use (64 atoms): 12 s on 4 vCPUs (Intel Xeon).", "VASP, optB88-vdW single point, 2 runs (64 atoms): 8.6 min (6 k-points, spin-polarised, light settings) and 16 min (12 k-points) on 32 vCPUs.", "The learned potential PET-OMat, finite-difference Hessian to precondition DFT's relaxation, 2 runs (64 atoms): 18 to 19 s each on 4 vCPUs (AMD EPYC).", "VASP, optB88-vdW relaxation, 2 runs (64 atoms): 24 min (8 k-points, 5 steps) and 34 min (6 k-points, 8 steps) on 32 vCPUs (AMD EPYC).", "VASP, optB88-vdW single point with band energies (64 atoms, 12 k-points, bands at 66 k-points): 85 min on 32 vCPUs (Intel Xeon).", "Together these used 90 vCPU-hours."]}}